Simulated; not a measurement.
{"material": "amorphous SiO₂/largely crystalline HfO₂ with an oxide layer of 50% Ge and 50% Sr", "family": "dipole layers between amorphous silica and largely crystalline hafnia", "design": {"dopant": "Ge", "codopant": "Sr", "share": 50}, "added_cations_1e14_per_cm2": {"Ge": 3.63, "Sr": 3.63}, "method": "Learned potentials made this structure. NEP89 quenched the two films, and PET-MAD relaxed them, and then, with every mass set to 25 u, melted the middle of the stack at 5000 K, held it at 3200 K for 4.5 ps, cooled it to 1400 K in 9 ps and then to 100 K, and relaxed it. r²SCAN at 500 eV (PAW, Γ point, dipole correction) then relaxed it for up to 12 steps, towards 0.12 eV/Å. Atoms tagged 0 stayed where the potentials put them, and those tagged 2 moved as one body. The undoped stacks' and crystalline oxides' values were calculated beforehand in the DFT code, with the same PAW files. A threshold shift is the vacuum step of a blank, which is the same stack with a layer of HfO₂, less this stack's.", "check_against_measurements": "This method missed its check: for six elements, differences between mean shifts were 0.32 V off, where 0.25 was allowed and predicting no change gives 0.44. That supports a large change's direction, and not its size. The other quantities are unchecked. No measured shift was compared for Ge. Measured with Sr alone, in other stacks: the most negative of five caps of unknown dose (Kirsch et al., Applied Physics Letters, 2008), whose shifts were 0.25 to 0.6 V in size (Sivasubramani et al., VLSI Symposium 2007).", "limits": "There is no silicon channel, gate metal or fixed charge, and the layer was put at the interface by hand. The potentials have no explicit long-range electrostatics. PET-MAD's energies favour large dipoles more than r²SCAN's do, so it probably exaggerates differences between layers. The slab's free faces can set its gap. The melt's height is fixed by an assumed volume for each oxide, which the added thickness mostly repeats.", "note": "This is one small glass. Its step scatters from glass to glass by 0.6 to 1.2 V, depending on the layer, so only the mean of many is a prediction. A state's shares are as the DFT code divides it among the atoms, and another division would give other shares.", "zero_of_the_shifts": "The blank only adds HfO₂ to HfO₂, which should shift nothing, yet its vacuum step lies 0.26 ± 0.05 V from that of the stack with no layer, for an unknown cause. So the zero of these shifts is unsure by about that much, and those from the blank were mostly more negative than the measured ones.", "threshold_shift_of_all_cells_V": {"mean": -0.64, "standard_error": 0.074, "cells": 128, "mean_from_the_stack_with_no_layer": -0.375}, "r2SCAN": {"vacuum_step_hafnia_less_silica_eV": -0.982, "slab_gap_eV": 3.973, "highest_filled_state_shares": {"Si": 0.0, "O": 0.92, "Hf": 0.07, "Sr": 0.01, "Ge": 0.0}, "lowest_empty_state_shares": {"Si": 0.0, "O": 0.43, "Hf": 0.56, "Sr": 0.0, "Ge": 0.01}, "threshold_shift_V": 0.021, "largest_force_left_eV_per_angstrom": 0.115, "dopants": {"Ge": {"effective_coordination_number": 4.18, "oxygen_bond_angstrom": 1.775, "share_of_its_oxygens_on_Si": 0.24, "share_of_its_oxygens_on_Hf": 0.65}, "Sr": {"effective_coordination_number": 5.46, "oxygen_bond_angstrom": 2.602, "share_of_its_oxygens_on_Si": 0.4, "share_of_its_oxygens_on_Hf": 0.5}}, "Si_O_Si_bridges": 44, "oxygens_on_one_Si": 8, "O_O_bonds": 0}, "structure_from_the_learned_potentials": {"cell_angstrom": [10.5, 10.5, 29.0], "elements": "Si O Si O O Si Si O Si O O O O Si O Si O O O O Si O Si O O Si Si Si O O O O Si O O Si O O O Si O O O Si O Si O O O O O O O Si Si O O O O O O O Si Si Si O Si O O Si O O Hf Hf Hf Hf Hf O O O Hf Hf O Hf Hf O O O O O O Hf O O O O O O Hf Hf O Hf O O O O O O Hf O O O Hf O Hf O Hf Hf O O O O O Hf O Hf O O O O O Hf Hf O Hf Hf O O O O O O O O Sr Sr Sr Ge Sr O Ge O O O Ge O O O Ge O O O O O", "tags": "11110010100100000000010111100001010100101010001010110011000111111111001122212222211122112112121211111212111212122212112122121212122112212111212211111111111111111111", "positions_angstrom": [[7.09, 4.787, 9.016], [2.962, 1.165, 12.05], [1.32, 1.063, 11.729], [0.712, 10.466, 12.755], [0.617, 8.298, 5.715], [5.634, 7.336, 8.396], [5.351, 4.53, 11.374], [6.863, 6.361, 8.846], [0.26, 9.097, 13.571], [8.092, 10.269, 7.792], [0.619, 5.64, 5.851], [4.883, 7.871, 9.728], [3.835, 1.949, 5.225], [0.667, 4.243, 6.681], [4.625, 6.351, 7.57], [8.202, 0.136, 6.197], [4.425, 3.103, 7.466], [7.179, 9.641, 5.385], [0.771, 4.534, 8.28], [8.822, 2.155, 8.426], [4.677, 1.736, 8.305], [5.755, 4.242, 9.823], [8.435, 2.931, 7.059], [2.714, 9.371, 9.703], [6.766, 4.914, 12.149], [2.763, 5.908, 11.409], [4.26, 1.81, 11.29], [1.352, 7.004, 6.311], [7.817, 1.752, 6.074], [5.42, 7.312, 5.224], [9.778, 3.491, 6.359], [0.031, 8.855, 10.136], [3.579, 0.453, 5.868], [7.805, 2.638, 11.92], [2.006, 3.444, 6.248], [3.721, 8.539, 10.711], [9.753, 10.49, 5.717], [1.272, 7.04, 7.945], [2.627, 7.497, 11.366], [5.799, 8.831, 5.79], [3.931, 1.836, 9.732], [2.869, 7.014, 5.763], [4.522, 9.106, 11.971], [7.788, 0.97, 8.84], [6.238, 1.427, 8.629], [0.658, 9.84, 6.213], [8.312, 4.485, 10.04], [2.009, 0.063, 5.658], [0.093, 6.326, 10.264], [0.725, 9.852, 7.822], [7.914, 0.536, 10.388], [9.32, 9.137, 14.283], [3.978, 0.544, 7.446], [3.627, 3.347, 6.071], [9.978, 7.64, 11.089], [1.04, 0.713, 10.179], [5.976, 8.555, 7.383], [4.214, 4.76, 5.472], [7.401, 4.099, 7.582], [1.84, 5.142, 12.508], [8.43, 7.556, 11.373], [4.496, 3.285, 11.919], [8.179, 4.178, 11.619], [1.123, 5.878, 9.106], [7.287, 1.101, 11.778], [2.476, 5.401, 9.895], [1.141, 9.765, 9.408], [9.46, 4.674, 12.445], [4.566, 9.791, 5.307], [4.319, 6.324, 5.967], [7.688, 0.301, 13.078], [0.274, 7.827, 12.561], [6.853, 4.377, 22.245], [9.44, 2.624, 23.343], [4.19, 9.626, 23.336], [0.145, 2.417, 16.116], [9.442, 9.624, 23.341], [8.293, 0.877, 23.769], [5.444, 6.125, 21.76], [2.722, 6.126, 21.956], [1.606, 4.377, 22.247], [5.678, 6.295, 19.526], [1.35, 9.165, 17.725], [5.404, 9.832, 17.102], [9.439, 6.123, 23.342], [5.484, 4.38, 23.72], [9.5, 0.496, 19.512], [10.18, 0.297, 16.247], [0.234, 7.879, 23.709], [3.961, 3.328, 18.567], [1.883, 3.816, 16.761], [1.606, 7.877, 22.239], [8.788, 2.154, 15.204], [8.292, 4.377, 23.771], [3.649, 6.131, 19.356], [0.233, 4.372, 23.717], [5.506, 5.72, 14.752], [8.857, 4.958, 16.27], [2.816, 7.735, 18.323], [0.538, 9.688, 19.563], [1.551, 0.803, 20.199], [6.855, 7.872, 22.241], [5.889, 6.134, 17.563], [2.719, 2.629, 21.959], [1.297, 1.672, 17.912], [1.228, 4.158, 19.926], [8.793, 5.334, 19.152], [0.195, 2.619, 21.761], [0.269, 2.255, 19.516], [7.974, 6.123, 21.949], [1.028, 6.247, 18.157], [5.44, 2.635, 21.76], [6.856, 0.877, 22.241], [2.719, 9.628, 21.948], [10.288, 6.46, 19.703], [5.482, 0.878, 23.708], [8.317, 0.246, 15.025], [3.342, 1.97, 16.865], [8.293, 7.87, 23.769], [6.312, 4.452, 20.074], [7.969, 2.628, 21.954], [3.043, 7.88, 23.766], [3.306, 10.318, 16.468], [4.19, 2.628, 23.346], [1.547, 7.918, 20.082], [1.604, 0.876, 22.242], [4.449, 2.369, 15.394], [3.043, 0.875, 23.767], [6.829, 7.876, 20.124], [0.192, 9.628, 21.756], [5.484, 7.877, 23.712], [7.802, 9.668, 19.591], [5.786, 2.557, 19.301], [3.042, 4.38, 23.776], [4.191, 6.127, 23.345], [2.497, 4.664, 18.425], [5.442, 9.622, 21.753], [3.229, 6.511, 16.711], [0.534, 3.802, 14.547], [4.966, 1.139, 18.003], [0.199, 6.122, 21.762], [6.995, 3.252, 17.821], [0.233, 0.872, 23.715], [7.966, 9.624, 21.959], [4.23, 0.05, 14.049], [0.651, 5.946, 15.696], [6.463, 7.547, 12.655], [4.98, 6.629, 16.102], [6.557, 3.567, 15.248], [7.27, 9.581, 17.778], [8.438, 4.281, 17.785], [6.81, 0.918, 20.088], [9.475, 8.284, 19.535], [4.538, 8.558, 18.503], [0.538, 3.989, 12.851], [6.398, 0.197, 15.505], [1.38, 8.945, 14.809], [1.772, 1.341, 15.387], [1.422, 10.189, 16.153], [5.638, 1.068, 11.698], [5.171, 8.327, 15.67], [4.388, 5.776, 11.692], [9.691, 3.016, 17.97], [0.689, 2.532, 11.936]]}, "structure_after_r2SCAN": {"cell_angstrom": [10.5, 10.5, 29.0], "elements": "Si O Si O O Si Si O Si O O O O Si O Si O O O O Si O Si O O Si Si Si O O O O Si O O Si O O O Si O O O Si O Si O O O O O O O Si Si O O O O O O O Si Si Si O Si O O Si O O Hf Hf Hf Hf Hf O O O Hf Hf O Hf Hf O O O O O O Hf O O O O O O Hf Hf O Hf O O O O O O Hf O O O Hf O Hf O Hf Hf O O O O O Hf O Hf O O O O O Hf Hf O Hf Hf O O O O O O O O Sr Sr Sr Ge Sr O Ge O O O Ge O O O Ge O O O O O", "tags": "11110010100100000000010111100001010100101010001010110011000111111111001122212222211122112112121211111212111212122212112122121212122112212111212211111111111111111111", "positions_angstrom": [[7.094, 4.789, 9.007], [2.978, 1.193, 11.998], [1.351, 1.152, 11.626], [0.622, 10.62, 12.635], [0.617, 8.298, 5.715], [5.634, 7.336, 8.396], [5.378, 4.56, 11.359], [6.863, 6.361, 8.846], [0.302, 9.244, 13.49], [8.092, 10.269, 7.792], [0.619, 5.64, 5.851], [4.901, 7.893, 9.704], [3.835, 1.949, 5.225], [0.667, 4.243, 6.681], [4.625, 6.351, 7.57], [8.202, 0.136, 6.197], [4.425, 3.103, 7.466], [7.179, 9.641, 5.385], [0.771, 4.534, 8.28], [8.822, 2.155, 8.426], [4.677, 1.736, 8.305], [5.774, 4.234, 9.814], [8.435, 2.931, 7.059], [2.752, 9.4, 9.638], [6.807, 4.804, 12.146], [2.862, 6.003, 11.346], [4.274, 1.88, 11.268], [1.352, 7.004, 6.311], [7.817, 1.752, 6.074], [5.42, 7.312, 5.224], [9.778, 3.491, 6.359], [0.099, 8.871, 10.128], [3.579, 0.453, 5.868], [7.996, 2.586, 11.913], [2.006, 3.444, 6.248], [3.777, 8.62, 10.66], [9.753, 10.49, 5.717], [1.272, 7.04, 7.945], [2.708, 7.587, 11.363], [5.799, 8.831, 5.79], [3.933, 1.848, 9.719], [2.869, 7.014, 5.763], [4.611, 9.251, 11.854], [7.788, 0.97, 8.84], [6.238, 1.427, 8.629], [0.658, 9.84, 6.213], [8.332, 4.476, 10.002], [2.009, 0.063, 5.658], [0.17, 6.333, 10.286], [0.725, 9.852, 7.822], [7.909, 0.504, 10.375], [9.424, 9.246, 14.306], [3.978, 0.544, 7.446], [3.627, 3.347, 6.071], [10.046, 7.662, 11.076], [1.08, 0.759, 10.089], [5.976, 8.555, 7.383], [4.214, 4.76, 5.472], [7.401, 4.099, 7.582], [1.907, 5.279, 12.45], [8.502, 7.554, 11.326], [4.413, 3.376, 11.862], [8.233, 4.145, 11.574], [1.158, 5.879, 9.095], [7.355, 1.087, 11.79], [2.553, 5.469, 9.846], [1.18, 9.79, 9.382], [9.508, 4.727, 12.35], [4.566, 9.791, 5.307], [4.319, 6.324, 5.967], [7.702, 0.213, 13.055], [0.324, 7.912, 12.553], [7.104, 4.729, 21.852], [9.692, 2.976, 22.95], [4.441, 9.978, 22.943], [0.261, 2.595, 15.865], [9.694, 9.976, 22.948], [8.545, 1.23, 23.376], [5.695, 6.477, 21.367], [2.974, 6.478, 21.563], [1.858, 4.729, 21.854], [5.93, 6.667, 19.148], [1.641, 9.472, 17.426], [5.605, 10.208, 16.826], [9.691, 6.475, 22.95], [5.736, 4.732, 23.327], [9.741, 0.84, 19.176], [10.408, 0.5, 16.086], [0.485, 8.231, 23.316], [4.183, 3.652, 18.274], [2.197, 4.142, 16.416], [1.858, 8.229, 21.847], [8.901, 2.224, 15.044], [8.544, 4.729, 23.378], [3.908, 6.44, 18.975], [0.484, 4.724, 23.324], [5.761, 6.036, 14.427], [9.043, 5.234, 15.865], [3.096, 8.047, 17.957], [0.796, 10.035, 19.206], [1.787, 1.164, 19.826], [7.107, 8.224, 21.848], [6.195, 6.44, 17.207], [2.971, 2.981, 21.567], [1.491, 2.039, 17.604], [1.413, 4.551, 19.568], [9.047, 5.714, 18.735], [0.446, 2.971, 21.368], [0.459, 2.607, 19.192], [8.226, 6.475, 21.556], [1.312, 6.592, 17.753], [5.692, 2.987, 21.367], [7.108, 1.229, 21.849], [2.971, 9.98, 21.555], [10.562, 6.794, 19.296], [5.734, 1.23, 23.315], [8.39, 0.328, 15.104], [3.535, 2.317, 16.545], [8.545, 8.222, 23.376], [6.582, 4.812, 19.699], [8.22, 2.981, 21.562], [3.294, 8.233, 23.374], [3.558, 10.593, 16.197], [4.442, 2.98, 22.953], [1.801, 8.252, 19.71], [1.855, 1.229, 21.849], [4.596, 2.742, 15.077], [3.294, 1.227, 23.374], [7.107, 8.256, 19.712], [0.443, 9.98, 21.363], [5.735, 8.229, 23.32], [8.086, 10.022, 19.156], [6.002, 2.909, 18.97], [3.294, 4.732, 23.384], [4.443, 6.479, 22.952], [2.728, 4.98, 18.092], [5.694, 9.975, 21.36], [3.527, 6.9, 16.32], [0.63, 3.923, 14.359], [5.159, 1.473, 17.72], [0.45, 6.474, 21.37], [7.184, 3.587, 17.462], [0.485, 1.224, 23.322], [8.217, 9.976, 21.566], [4.435, 0.164, 13.849], [0.954, 6.185, 15.268], [6.619, 7.777, 12.686], [5.275, 6.966, 15.772], [6.766, 3.772, 14.896], [7.667, 10.074, 17.246], [8.615, 4.636, 17.402], [7.065, 1.236, 19.69], [9.739, 8.633, 19.125], [4.865, 8.803, 18.182], [0.616, 4.09, 12.67], [6.412, 0.664, 15.263], [1.556, 9.16, 14.594], [1.955, 1.577, 15.116], [1.655, 10.449, 15.873], [5.697, 1.232, 11.706], [5.534, 8.663, 15.34], [4.476, 5.855, 11.631], [9.862, 3.356, 17.66], [0.805, 2.667, 11.729]]}, "run_times": ["melt and quench of 2 cells with the learned potential PET-MAD, 64 runs (164 atoms): 3,518 to 6,139 s each on 4 vCPUs (AMD EPYC).", "r²SCAN relaxation, 128 runs (164 atoms): 112 to 991 s each on 16 vCPUs (AMD EPYC, Intel Xeon).", "HSE06 single point, 4 runs (164 atoms): 433 to 729 s each on 16 vCPUs (AMD EPYC, Intel Xeon)."]}